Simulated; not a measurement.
{"formula": "C6H6AsBrO3", "space_group": "P2_1/c", "property": "Bader charges", "method": {"name": "r²SCAN+rVV10, with Bader's analysis of the density", "program": "our DFT code", "known_error": "In our tests on over 100 crystals, our DFT code's and VASP's mean charges of an element differed by 0.01 e in the median, and by about 0.3 e at most, in perchlorates, where our DFT code's match a calculation with all the electrons."}, "notes": ["Sites are numbered by element in the order of the structure's list, and are given only where an element's atoms differ by 0.05 e or more.", "A Bader charge is not an oxidation state: in a salt it's usually smaller, and in an alloy it also counts how the atoms share the space.", "Our own script averages the atoms' charges, and gives any maximum of the density on a bond between two like atoms of a non-metal or metalloid to those atoms.", "The remaining notes are on the crystal's structure and ground state.", "In a crystal of molecules, the gap in r²SCAN+rVV10 was typically 35 to 45% narrower than by G₀W₀ in our tests."], "values": {"mean_charges_e": {"C": -0.08, "H": 0.29, "As": 2.5, "O": -1.22, "Br": -0.07}, "charges_of_unlike_sites_e": {"C1": 0.03, "C2": -0.13, "C3": 0.01, "C4": 0.03, "C5": -0.41, "C6": 0.0, "H1": 0.1, "H2": 0.1, "H3": 0.11, "H4": 0.1, "H5": 0.65, "H6": 0.66}, "mean_basin_volumes_Å3": {"C": 11.1, "H": 4.5, "As": 9.0, "O": 17.5, "Br": 35.1}}, "structure": {"cell": {"a": 9.295, "b": 9.06, "c": 10.074, "beta": 116.05}, "sites": [["C", "4e", 0.0243, 0.1757, 0.4288], ["C", "4e", 0.0328, 0.0846, 0.3217], ["C", "4e", 0.1531, 0.1784, 0.5682], ["C", "4e", 0.164, -0.005, 0.3493], ["C", "4e", 0.2849, 0.0884, 0.5971], ["C", "4e", 0.2913, 0.5041, 0.9893], ["H", "4e", 0.081, 0.7419, 0.0944], ["H", "4e", 0.1502, 0.2491, 0.6536], ["H", "4e", 0.1689, 0.5743, 0.7641], ["H", "4e", 0.3932, 0.5759, 0.0127], ["H", "4e", 0.4241, 0.7145, 0.2723], ["H", "4e", 0.4282, 0.1425, 0.9904], ["As", "4e", 0.4639, 0.093, 0.7854], ["O", "4e", 0.381, 0.6862, 0.7282], ["O", "4e", 0.4135, 0.1996, 0.8997], ["O", "4e", 0.4662, 0.0726, 0.1478], ["Br", "4e", 0.1411, 0.5797, 0.3702]], "relaxed_in": "r²SCAN+rVV10", "starting_structure": "a measured one from the Crystallography Open Database"}, "ground_state": {"method": "r²SCAN+rVV10", "program": "our DFT code", "energy_above_hull_meV_per_atom": 245, "magnetic_order": "none"}, "run_times": {"this_property": ["Our DFT code, r²SCAN+rVV10 single point with Bader charges (68 atoms, 48 k-points): 62 s on 16 vCPUs (Intel Xeon)."]}}